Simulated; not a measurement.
{"formula": "SrPtO3", "space_group": "Cmcm", "property": "band gap under pressure", "method": {"name": "r²SCAN, from cells of slightly less and more volume with the shape and atoms relaxed, at 0 K", "program": "dft", "known_error": "In our tests of r²SCAN on nine mostly stiff crystals without moments, the gap's dE/d ln V was on average 1.0 eV from the measured one and its dE/dP 7 meV per GPa, though a soft crystal's error per GPa can be many times that."}, "notes": ["The slopes leave out spin–orbit coupling, which can change them.", "The remaining notes are on the crystal's structure and ground state.", "In our tests on compounds of Rh, Ir, Pd, Pt or Au with oxygen or a halogen, the gap in r²SCAN was typically 30 to 50% narrower than HSE06's, which may itself be too wide."], "values": {"gap_slope_with_pressure_meV_per_GPa": 10.2, "gap_slope_with_log_volume_eV": -1.64, "least_direct_gap_slope_with_log_volume_eV": -1.59, "hydrostatic_bulk_modulus_GPa": 161}, "structure": {"cell": {"a": 3.206, "b": 10.28, "c": 7.56}, "sites": [["Sr", "4c", 0, 0.2483, 0.25], ["Pt", "4a", 0, 0, 0], ["O", "4c", 0, 0.9275, 0.25], ["O", "8f", 0, 0.3786, 0.5436]], "relaxed_in": "r²SCAN", "starting_structure": "a calculated one from the Open Quantum Materials Database"}, "ground_state": {"method": "r²SCAN", "program": "dft", "energy_above_hull_meV_per_atom": 0, "band_gap_eV": 1.38, "band_gap_with_spin_orbit_eV": 1.44, "magnetic_order": "none"}, "notes_on_the_results": {"notes": ["With 2% less and more volume (steps of 0.02 in ln V), and the shape and atoms relaxed, the pressure changes by +3.37 and −3.07 GPa, which is a bulk modulus of 161 GPa. Each 1% of volume changes a by 0.28%, b by 0.47% and c by 0.25%.", "The r²SCAN gap changes by +33 meV when squeezed and by −33 meV when stretched, so dE/d ln V is −1.64 eV and dE/dP is 10.2 meV per GPa.", "The least direct gap changes by +32 meV when squeezed and by −31 meV when stretched, so its dE/d ln V is −1.59 eV and its dE/dP is 9.9 meV per GPa."]}, "run_times": {"this_property": ["r²SCAN relaxation in a fixed cell, 6 runs (10 atoms, 288 k-points): from 6 s (3 steps) to 13 s (4 steps) on 16 vCPUs (AMD EPYC), summing to 65 s.", "r²SCAN single point with band energies, 3 runs (10 atoms): from 8 s (80 k-points, bands at 53 k-points) to 9 s (96 k-points, bands at 67 k-points) on 4 vCPUs (AMD EPYC), summing to 25 s.", "Together these used 19 vCPU-minutes."]}}